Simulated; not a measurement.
{"series": "Selective deposition: each precursor, with no inhibitor, on two surfaces. The first is bare Mo(110), and the second is GaN(0001), with OH on three in four of the top Ga atoms and H₂O on the rest", "what_changes": "the precursor", "about": "These values are gathered from the members' own records, and the series may have further members that aren't given here. A pair of members is compared in the methods that have both. The methods disagree on it if two put it in opposite orders, each by more than any stated margin, and it's otherwise too close to tell if one is within that margin. Signs are counted likewise. A percentage is null where the mean size is within the margin. Agreement between methods doesn't show that they're right.", "quantities": [{"quantity": "log₁₀ of the precursor's uptake on the first surface over that on the second, at 250 °C"}, {"quantity": "the precursor's binding energy on the first clean surface less that on the second, in eV, which is negative where the first binds it more strongly", "methods_and_checks": ["Plane-wave PAW DFT, on periodic slabs. Learned potentials quenched any glass and proposed the poses and paths, and r²SCAN+rVV10 refined the lowest, so it gives the structures, bond lengths and charges. The other functionals' energies are single points on those structures, with hybrids only where the slab has a gap. A lower pose or path may exist, and only a few sorts of first reaction were searched. This method's transition states missed our check against measurements: r²SCAN+rVV10 put 18 of 19, mostly of small molecules on silicon and metals, lower against the gas than experiments do, and was off by 0.38 eV on average (76% of their mean size, or 3.7 decades in a rate at 250 °C), and rev-vdW-DF2 by 0.30 eV (59%). A second check judged r²SCAN+rVV10's mean errors by pass marks that we fixed beforehand. Its measurements are mostly of small molecules, and its desorptions mostly of weakly bound ones, near 200 K. The 55 free-energy barriers to desorption from metals were 22% off, mostly too high, which passes, but is no better than guessing one value for all (rev-vdW-DF2 was 30% off, mostly too low, and misses). Without Au and Ag r²SCAN+rVV10's error is 32%, which would miss. The 31 on bare oxides and graphite were 18% off, which passes (rev-vdW-DF2 was 29% off, and misses). The 20 prefactors of desorption were 1.5 decades off, mostly too high, which only just passes, but is no better than guessing one value for all. The 16 free-energy barriers to a first reaction on metals were 26% off, mostly too low, which misses (rev-vdW-DF2 was 26% off, mostly too low, and misses). The 14 free-energy barriers to a layer's decomposition on metals were 51% off, mostly too high, which misses, and is no better than guessing one value for all (rev-vdW-DF2 was 50% off, and misses). The worst was four times too high, in a perfect layer that left its fragments no free site, and 3 more layers gave no value. The 10 chances that a precursor reacts at a collision were 4.2 decades off, too high in 8, which misses, and is no better than guessing one value for all (rev-vdW-DF2 was 4.0 decades off, too high in 8, and misses). About half of those references are our estimates from the dose that saturates a face, whereas the calculation is for its best site. The 12 chances that H₂ or CH₄ reacts at a collision with a metal were 1.6 decades off, too high in 12, which passes (rev-vdW-DF2 was 1.0 decades off, too high in 10, and passes). The 43 full layers' densities were 27% off, which misses. On metals the outcome was right for 42 of 43 molecules that react on heating, and 18 of 27 that leave whole, which misses. Another 5 of its slowest cases hadn't ended. No rate was checked for a precursor of Mo, Ru or Hf, on a native oxide, or for any precursor on a layer. These are calculated steps on ideal slabs, and no forecast of whether or where a film grows, even where the methods agree. A rule that we built on such steps called 22 of 50 published cases of selective deposition rightly (44%), where always saying “no selectivity” gets 25."], "members": [{"member": "Mo(CO)₆ [hexacarbonylmolybdenum]", "note": "Its binding on Mo(110) has these doubts. The bound molecule has a bond far longer than in the gas (Mo–C, by 22%), so it's only loosely called whole.", "r²SCAN+rVV10": -4.91, "rev-vdW-DF2": -4.44, "optB88-vdW": -4.0}, {"member": "MoCl₅ [molybdenum pentachloride]", "note": "Its binding on Mo(110) has these doubts. The search for poses also met a reacted state (MoCl₅ → MoCl₃* + Cl* + Cl*) at about -7.7 eV in r²SCAN+rVV10, below the bound molecule and every product on the surface that is given. No path to it is given, so the molecule may be held more firmly than these values and rates suggest. Its binding on GaN has these doubts. 3 of the face's protons moved to, or well towards, another atom under the bound molecule. The binding includes that, and no barrier to it was searched for. The search for poses also met a reacted state (MoCl₅ → MoCl₄(O)* + Cl*, with what it took from the face in brackets) at about -2.3 eV in r²SCAN+rVV10, below the bound molecule and every product on the surface that is given. No path to it is given, so the molecule may be held more firmly than these values and rates suggest.", "r²SCAN+rVV10": -4.84, "rev-vdW-DF2": -4.62, "optB88-vdW": -4.38}, {"member": "MoF₆ [molybdenum hexafluoride]", "note": "Its binding on GaN has these doubts. 3 of the face's protons moved to, or well towards, another atom under the bound molecule. The binding includes that, and no barrier to it was searched for.", "r²SCAN+rVV10": -1.67, "rev-vdW-DF2": -1.26, "optB88-vdW": -1.3}, {"member": "MoO₂Cl₂ [dichlorodioxomolybdenum]", "note": "Its binding on Mo(110) has these doubts. The bound molecule has a bond far longer than in the gas (Mo–Cl, by 27%), so it's only loosely called whole. The single point of the bound molecule has a force of 0.18 eV/Å, where the run that made its structure had 0.02. That run had no spin, and the single point has moments. Its binding on GaN has these doubts. The face has rearranged under the bound molecule, in that 1 of its Ga–O and 3 of its O–H bonds parted. The binding includes that, and no barrier to it was searched for.", "r²SCAN+rVV10": -3.43, "rev-vdW-DF2": -3.39, "optB88-vdW": -3.21}], "agreement": {"margin": 0.05, "all methods": {"on_each_member's_sign": {"agree": 4, "disagree": 0}, "on_each_pair's_order": {"agree": 5, "disagree": 1}}, "rev-vdW-DF2 against r²SCAN+rVV10": {"on_each_member's_sign": {"agree": 4, "disagree": 0}, "on_each_pair's_order": {"agree": 5, "disagree": 1}, "mean_difference": 0.285, "mean_absolute_difference_as_percent_of_the_mean_size": 7.7, "mean_absolute_difference_in_changes_between_members_as_percent_of_their_mean_size": 13.3}, "optB88-vdW against r²SCAN+rVV10": {"on_each_member's_sign": {"agree": 4, "disagree": 0}, "on_each_pair's_order": {"agree": 5, "disagree": 1}, "mean_difference": 0.49, "mean_absolute_difference_as_percent_of_the_mean_size": 13.2, "mean_absolute_difference_in_changes_between_members_as_percent_of_their_mean_size": 19.4}}}]}